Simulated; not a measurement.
{"formula": "AlN", "space_group": "P6_3mc", "property": "the gap in a hybrid made for molecules, with unscreened exchange at long range", "method": {"name": "a long-range corrected hybrid, starting from the crystal as relaxed in r²SCAN", "program": "dft", "settings": {"hybrid": "LC-wPBE"}, "run_in": "LC-ωPBE", "as_run": ["The DFT code calculated the crystal as relaxed in r²SCAN, with no atom moved, in LC-ωPBE, which has no exact exchange at short range and 100% at long range, on PBE."], "in_general": "CAM-B3LYP (Yanai et al., 2004) and LC-ωPBE (Vydrov and Scuseria, 2006) lack a crystal's screening. Spin–orbit coupling and zero-point motion are left out. Allowing for those, in our tests CAM-B3LYP's gaps were 1 to 3 eV too wide in semiconductors and main-group oxides, and LC-ωPBE's 4 to 5, reaching 5 and 7 with partly filled d shells. CAM-B3LYP was within about 1 eV in alkali halides and alkaline-earth fluorides. The DFT code gives the levels and the moments. Our own scripts find the band edges, taking levels between the k-mesh's points from a like hybrid of shorter range."}, "notes": ["The DFT code calculated the crystal as relaxed in r²SCAN, with no atom moved, in LC-ωPBE, which has no exact exchange at short range and 100% at long range, on PBE."], "structure": {"cell": {"a": 3.107, "c": 4.978}, "sites": [["Al", "2b", "1/3", "2/3", 0], ["N", "2b", "1/3", "2/3", 0.3816]], "relaxed_in": "r²SCAN", "starting_structure": "a measured one from the Crystallography Open Database"}, "values": {"band_gap_by_LC-ωPBE_in_eV": 11.12}, "notes_on_the_results": {"notes": ["Band gap (LC-ωPBE): 11.12 eV, direct, at Γ. r²SCAN's own gap is 4.88 eV, and direct."]}, "run_times": {"this_calculation": ["LC-ωPBE single point (4 atoms, 144 k-points): 3 s on 16 vCPUs (Intel Xeon)."]}}